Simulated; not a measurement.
{"formula": "TeSe2", "space_group": "C2", "property": "electric field gradients and quadrupole couplings", "method": {"name": "r²SCAN+rVV10", "program": "dft", "known_error": "In our tests on 74 crystals, 83 quadrupole couplings of various elements lay typically 10% from the measured ones, and within 25% four times in five, though small ones can be far off."}, "notes": ["The gradients are for atoms at rest. Vzz is the tensor's principal value of largest size.", "Spin–orbit coupling is left out, which can move the gradients at and beside Te. In our tests it moved some heavy elements' by next to nothing, and Bi's in Bi₂Se₃ by over half.", "The remaining notes are on the crystal's structure and ground state.", "Without spin–orbit coupling, a narrow gap in r²SCAN+rVV10 of a compound of Sb, Te, Hg or Tl can be too wide as well as too narrow."], "values": {"sites": {"Te": {"Vzz_1e21_V_per_m2": -83.3, "asymmetry": 0.24}, "Se": {"Vzz_1e21_V_per_m2": -44.9, "asymmetry": 0.5, "Vzz_axis": "at 88° to its shortest bond (to Se)"}}}, "structure": {"cell": {"a": 7.6, "b": 4.257, "c": 5.345, "beta": 91.11}, "sites": [["Te", "2a", 0, 0, 0], ["Se", "4c", 0.1157, 0.6172, 0.6599]], "relaxed_in": "r²SCAN+rVV10", "starting_structure": "a calculated one from the Materials Project"}, "ground_state": {"method": "r²SCAN+rVV10", "program": "dft", "energy_above_hull_meV_per_atom": 0, "magnetic_order": "none"}, "notes_on_the_results": {"notes": ["By Löwdin's projections, Se's p orbital along the axis of Vzz holds 1.76 electrons, and the two across it 1.20 each on average. These counts move charge from anions to cations, so they compare only between sites with like neighbours, and to about 0.03 electron. In our tests such counts followed large changes of a gradient, but not always those of about 10%."]}, "run_times": {"this_property": ["r²SCAN+rVV10 single point with electric field gradients (3 atoms, 480 k-points): 12 s on 4 vCPUs (AMD EPYC).", "r²SCAN+rVV10 single point (3 atoms, 480 k-points): 17 s on 4 vCPUs (AMD EPYC).", "Together these used 1.9 vCPU-minutes."]}}